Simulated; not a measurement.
{"what": "Decomposition of Ni(acac)2 in the gas", "formula": "NiC10H14O4", "abbreviations": {"acac": "acetylacetonate, C5H7O2"}, "about": "The first step by which one uncharged molecule falls into two, in the gas, which competes with atomic layer deposition. Routes of several steps, chains of radicals, reactions between molecules and those on surfaces weren't searched, and any of them can be far faster. The molecule is a precursor, a co-reactant or a possible by-product of a cycle that deposits a conductor, and may never have been made. Formulas show which atoms are joined, and no multiple bonds.", "method": {"program": "The DFT code, in Gaussian basis sets, with all electrons and scalar relativity (X2C), but for the values that are marked as in plane waves.", "search": "The learned potential OrbMol-v2 searched each species' shapes, conformers and spins. It also ranked the breaking of every bond outside a ring, and the usual eliminations, in which an atom or group moves through a ring of up to six to another that then leaves. It sought the saddles of up to six with low products. DFT followed the loss of each ligand from a metal, and what the potential found likeliest of the rest. Retro-ene steps, those that break two bonds of a ring, and most within one alkyl group weren't searched.", "structures": "The lowest few forms of each low spin, and the saddles, were relaxed in PBE0-D3(BJ), which also gave the harmonic vibrations. That used x2c-TZVPPall on C and H, and the energies' basis on other atoms.", "energies": "Single points on those structures, each with a search for lower electronic states, in x2c-TZVPPall (quadruple zeta from K on) with added diffuse functions, and with no counterpoise correction. Open shells are unrestricted, and so is a singlet where that lowers it. Each species has the spin that is lowest in ωB97M-V, which is the main method, and a saddle has the molecule's. ωB97M(2) is a double hybrid, which can fail badly for a partly filled d shell.", "CCSD(T)": "On restricted Hartree–Fock orbitals, in x2c-TZVPPall, plus MP2's change on going to x2c-QZVPPall with added diffuse functions. Hf to Hg instead have cc-pwCVTZ-PP and cc-pwCVQZ-PP, with core potentials. The valence is correlated, with any shells just under it. It isn't extrapolated to a complete basis.", "plane_waves": "Four functionals that are used on metals' surfaces are shown for comparison, and enter no rate. They are PAW single points on the same structures and spins, with 10 Å or more between periodic images, and cutoffs centred on 510 or 570 eV. RPBE has no dispersion, and optB88-vdW is close kin to rev-vdW-DF2, so their agreement shows little.", "thermal_terms": "An ideal gas of rigid rotors with unscaled harmonic vibrations, in one conformer. The entropy of modes under about 100 cm⁻¹ is damped by Grimme's formula. All the methods share these terms, and the spin–orbit shift.", "charges_and_bond_orders": "Intrinsic charges come from the DFT code's own form of intrinsic atomic orbitals, and bond orders are Wiberg–Mayer indices in similar orbitals.", "rates": "A channel with a saddle has transition-state theory's rate, with no tunnelling. One without is a rough ceiling, as no path was calculated: the equilibrium constant, times the rate at which its products would rejoin at every collision of hard spheres 5 Å across. That ceiling and kT/h cap every channel. A barrier to rejoining, a change of spin or the need to line up can make the real rate lower by powers of ten. Each is then slowed to 100 Pa of N2 by Lindemann and Hinshelwood's formula, with strong collisions and harmonic states. They're forward rates alone, and an error of 10 kJ/mol changes one 8-fold at 300 °C. The shared entropies' error can be tenfold too, and isn't in the spread."}, "check_against_measurements": "A check on 9 measured activation energies (of β-hydride elimination from alkyls of B, Al and Ga, and of the decay of SiH4, Si2H6 and GeH4) missed its marks, as only 5 gave a saddle in PBE0. With ωB97M-V added for such saddles, 9 of the same cases give one, and ωB97M-V is off by a mean of 10 kJ/mol (6.3%), and most on Si2H6, whose saddle lies under its products. Its changes between like molecules are 83% off, and too few are clear for a verdict. On 36 measured main-group bond enthalpies (nearly all to H, halogens or alkyls, and none of them to Ga or In), ωB97M-V is off by a mean of 10 kJ/mol (3.1%), and passes the marks that were set beforehand. On 30 measured transition metals' bond enthalpies (nearly all to F, Cl or methyl, and none of them to Zr or Hf), ωB97M-V is off by a mean of 18 kJ/mol (4.8%), and passes the marks that were set beforehand. Those had too few cases like this molecule's fastest channel to check it. Against 5 measured rates of silanes' and aluminium alkyls' eliminations at high pressure, the rates were off by a mean factor of 18.1 in ωB97M-V, 19.8 in PBE0-D3(BJ) and 86.0 in r²SCAN-D4. As free-energy barriers, in ωB97M-V, 8 differences between them of over 0.2 eV (0.68 on average) were 29% off, and 100% had the right sign. So ωB97M-V missed our pass mark (tenfold, with differences under 50% off and 85% right in sign). No transition metal's rate was checked, nor the slowing at low pressure.", "searched": {"starts_of_the_molecule": 74, "channels_ranked_by_the_learned_potential": 8, "saddles_sought": 1, "saddles_that_it_found": 1}, "doubts": ["Some of these results are doubtful; see the notes after them."], "channels": [{"reaction": "Ni(acac)2 → Ni(acac)(CH3) + CH3C(O)CHCO", "how": "C moves from C to Ni, in a form in which a ligand has partly or wholly let go of the metal", "products_less_the_molecule": {"enthalpy_at_298_K_kJ_per_mol": {"ωB97M-V": 281.0, "PBE0-D3(BJ)": 282.7, "r²SCAN-D4": 298.6, "ωB97M(2)": 318.8, "CCSD(T)": 302.3}, "agreement": "They agree on its sign, and span 38 kJ/mol, or 13% of ωB97M-V's.", "the_same_in_plane_waves": {"rev-vdW-DF2": 316.4, "r²SCAN+rVV10": 301.9, "optB88-vdW": 314.1, "RPBE": 240.0}, "PBE0-D3(BJ)_entropy_at_298_K_and_1_bar_J_per_mol_K": 249}, "spin": "Reaching the products' lowest spins needs a change of spin, whose crossing wasn't calculated.", "saddle": {"notes": "It's the lowest of 24 tries with the learned potential, refined in PBE0-D3(BJ). Only the potential's own saddle, which lies close by, was followed downhill to both sides. At the saddle these bonds of the molecule are already open: Ni–O (2.93 Å). So it may join an isomer of the molecule to a complex of the products. The opening's own barrier wasn't calculated, which makes the rate a ceiling for this route, and another molecule's saddle may be of another kind. In ωB97M-V's enthalpy it lies below the separate products.", "over_the_molecule": {"enthalpy_at_298_K_kJ_per_mol": {"ωB97M-V": 213.8, "PBE0-D3(BJ)": 206.5, "r²SCAN-D4": 168.0, "ωB97M(2)": 172.6, "CCSD(T)": 183.1}, "agreement": "They agree on its sign, and span 46 kJ/mol, or 21% of ωB97M-V's.", "the_same_in_plane_waves": {"rev-vdW-DF2": 158.8, "r²SCAN+rVV10": 166.3, "optB88-vdW": 160.8, "RPBE": 169.8}, "PBE0-D3(BJ)_entropy_at_298_K_and_1_bar_J_per_mol_K": 5}, "in_PBE0-D3(BJ)": {"imaginary_wavenumber_cm⁻¹": 307, "breaking": [{"bond": "C–C", "length_Å": 1.958, "PBE0_order": 0.52}, {"bond": "Ni–O", "length_Å": 2.933, "PBE0_order": 0.1}], "forming": [{"bond": "Ni–C", "length_Å": 2.011, "PBE0_order": 0.37}], "atoms_Å": "Ni 0.000 0.000 0.000; C 1.272 3.347 -1.795; H 1.256 4.350 -1.372; H 0.788 3.358 -2.773; H 2.305 3.032 -1.950; C 0.578 2.362 -0.917; O 0.524 1.156 -1.343; C 0.022 2.706 0.295; H 0.140 3.679 0.750; C -0.739 1.733 0.989; C -1.879 0.684 -0.208; H -1.810 -0.088 -0.991; H -2.563 0.360 0.567; H -2.196 1.598 -0.701; O -1.176 1.686 2.092; C 3.525 -2.120 0.363; H 3.845 -2.936 1.007; H 4.177 -1.258 0.515; H 3.625 -2.417 -0.682; C 2.108 -1.714 0.623; O 1.675 -0.779 -0.113; C 1.368 -2.356 1.615; H 1.839 -3.138 2.191; C 0.037 -2.043 1.876; C -0.720 -2.781 2.934; H -1.598 -3.251 2.488; H -0.111 -3.539 3.422; H -1.079 -2.066 3.676; O -0.632 -1.150 1.273"}}, "ceiling_on_the_forward_rate_at_300_°C": {"log10_per_s_in_100_Pa_of_N2": {"ωB97M-V": -6.0, "PBE0-D3(BJ)": -5.3, "r²SCAN-D4": -4.4, "ωB97M(2)": -6.2, "CCSD(T)": -4.7}, "in_ωB97M-V": {"at_high_pressure": {"log10_per_s": -6.0, "Arrhenius_energy_kJ_per_mol": 221, "log10_of_the_prefactor_per_s": 14.2}, "log10_of_the_share_of_10_Pa_of_this_reactant_that_this_step_alone_would_split_at_equilibrium": -4.2}}}, {"reaction": "Ni(acac)2 → Ni(CH3C(O)CHCO)(acac) + CH3", "how": "a covalent bond breaks", "products_less_the_molecule": {"enthalpy_at_298_K_kJ_per_mol": {"ωB97M-V": 329.1, "PBE0-D3(BJ)": 310.1, "r²SCAN-D4": 278.5, "ωB97M(2)": 336.7, "CCSD(T)": 309.8}, "agreement": "They agree on its sign, and span 58 kJ/mol, or 18% of ωB97M-V's.", "the_same_in_plane_waves": {"rev-vdW-DF2": 301.1, "r²SCAN+rVV10": 280.7, "optB88-vdW": 294.4, "RPBE": 255.1}, "PBE0-D3(BJ)_entropy_at_298_K_and_1_bar_J_per_mol_K": 192}, "ceiling_on_the_forward_rate_at_300_°C": {"log10_per_s_in_100_Pa_of_N2": {"ωB97M-V": -9.8, "PBE0-D3(BJ)": -8.1, "r²SCAN-D4": -5.2, "ωB97M(2)": -10.5, "CCSD(T)": -8.0}, "in_ωB97M-V": {"at_high_pressure": {"log10_per_s": -9.8, "Arrhenius_energy_kJ_per_mol": 331, "log10_of_the_prefactor_per_s": 20.4}, "log10_of_the_share_of_10_Pa_of_this_reactant_that_this_step_alone_would_split_at_equilibrium": -7.9}}}, {"reaction": "Ni(acac)2 → Ni(acac) + acac", "how": "a ligand leaves the metal", "products_less_the_molecule": {"enthalpy_at_298_K_kJ_per_mol": {"ωB97M-V": 362.6, "PBE0-D3(BJ)": 360.3, "r²SCAN-D4": 395.8, "ωB97M(2)": 373.8, "CCSD(T)": 380.6}, "agreement": "They agree on its sign, and span 35 kJ/mol, or 10% of ωB97M-V's.", "the_same_in_plane_waves": {"rev-vdW-DF2": 387.7, "r²SCAN+rVV10": 399.1, "optB88-vdW": 385.7, "RPBE": 324.2}, "PBE0-D3(BJ)_entropy_at_298_K_and_1_bar_J_per_mol_K": 229}, "ceiling_on_the_forward_rate_at_300_°C": {"log10_per_s_in_100_Pa_of_N2": {"ωB97M-V": -11.2, "PBE0-D3(BJ)": -11.0, "r²SCAN-D4": -14.2, "ωB97M(2)": -12.2, "CCSD(T)": -12.8}, "in_ωB97M-V": {"at_high_pressure": {"log10_per_s": -11.2, "Arrhenius_energy_kJ_per_mol": 363, "log10_of_the_prefactor_per_s": 21.9}, "log10_of_the_share_of_10_Pa_of_this_reactant_that_this_step_alone_would_split_at_equilibrium": -8.4}}}], "these_channels_together": {"conditions": "10 Pa of the vapour in 100 Pa of N2. In ωB97M-V at 300 °C the fastest is Ni(acac)2 → Ni(acac)(CH3) + CH3C(O)CHCO, which has only a ceiling. It's for single molecules, with no oligomer counted.", "fastest_of_them_at_300_°C": "the same in every method", "log10_of_the_ceiling_on_the_forward_rate_per_s": {"100 °C": {"ωB97M-V": -16.7, "PBE0-D3(BJ)": -16.8, "r²SCAN-D4": -18.6, "ωB97M(2)": -21.8, "CCSD(T)": -19.5}, "200 °C": {"ωB97M-V": -10.3, "PBE0-D3(BJ)": -9.4, "r²SCAN-D4": -10.0, "ωB97M(2)": -12.4, "CCSD(T)": -10.5}, "300 °C": {"ωB97M-V": -6.0, "PBE0-D3(BJ)": -5.3, "r²SCAN-D4": -4.3, "ωB97M(2)": -6.2, "CCSD(T)": -4.7}, "400 °C": {"ωB97M-V": -3.0, "PBE0-D3(BJ)": -2.4, "r²SCAN-D4": -0.3, "ωB97M(2)": -1.9, "CCSD(T)": -0.6}}, "spread_across_methods_in_powers_of_ten": {"100 °C": 5.1, "200 °C": 2.9, "300 °C": 1.9, "400 °C": 2.7}, "°C_at_which_the_ceiling_on_the_forward_rate_reaches_0.01_per_s": {"ωB97M-V": 440, "PBE0-D3(BJ)": 415, "r²SCAN-D4": 355, "ωB97M(2)": 395, "CCSD(T)": 365}, "°C_at_which_Ni(acac)2 → Ni(acac)(CH3) + CH3C(O)CHCO_alone_would_split_1%_of_10_Pa_of_its_reactant_at_equilibrium": {"ωB97M-V": 420, "PBE0-D3(BJ)": 425, "r²SCAN-D4": 460, "ωB97M(2)": 510, "CCSD(T)": 470}}, "species": [{"species": "Ni(acac)2", "spin_in_ωB97M-V": "broken-symmetry singlet", "spins_relaxed_in_DFT": ["singlet", "triplet"], "other_low_spins'_electronic_energies_over_it_kJ_per_mol": {"triplet": {"ωB97M-V": 3.9, "PBE0-D3(BJ)": 0.8, "r²SCAN-D4": 22.2, "ωB97M(2)": 45.1}}, "in_PBE0-D3(BJ)": {"ligands": [{"ligand": "acac", "count": 2, "distances_Å": {"Ni–O": [1.857, 1.857]}, "summed_bond_order": 0.74, "intrinsic_charge_e": -0.55}], "centre's_charge_e": {"intrinsic": 1.1, "Bader": 1.18}, "dipole_moment_D": 0.0, "highest_filled_level_eV": -6.22, "orbital_gap_eV": 5.15, "zero_point_energy_kJ_per_mol": 597.6, "entropy_at_298_K_J_per_mol_K": 535, "atoms_Å": "Ni 0.000 0.000 0.000; C 0.978 3.340 -2.245; H 0.429 4.227 -2.554; H 1.339 2.808 -3.126; H 1.855 3.637 -1.667; C 0.140 2.411 -1.420; O 0.729 1.361 -1.032; C -1.186 2.737 -1.136; H -1.587 3.663 -1.520; C -2.013 1.912 -0.375; C -3.430 2.319 -0.104; H -4.102 1.547 -0.484; H -3.585 2.376 0.975; H -3.679 3.275 -0.559; O -1.668 0.805 0.132; C 3.431 -2.316 0.107; H 3.681 -3.272 0.563; H 4.102 -1.544 0.486; H 3.587 -2.375 -0.972; C 2.014 -1.911 0.376; O 1.668 -0.805 -0.132; C 1.187 -2.735 1.139; H 1.589 -3.660 1.524; C -0.139 -2.410 1.422; C -0.977 -3.338 2.247; H -1.854 -3.636 1.671; H -0.427 -4.225 2.558; H -1.338 -2.806 3.129; O -0.729 -1.361 1.033"}}, {"species": "Ni(acac)", "spin_in_ωB97M-V": "doublet", "spins_relaxed_in_DFT": ["doublet", "quartet"], "in_PBE0-D3(BJ)": {"ligands": [{"ligand": "acac", "count": 1, "distances_Å": {"Ni–O": [1.843, 1.844]}, "summed_bond_order": 0.74, "intrinsic_charge_e": -0.67}], "centre's_charge_e": {"intrinsic": 0.67, "Bader": 0.7}, "atoms_Å": "Ni 0.000 0.000 0.000; C 0.220 -0.764 3.968; H -0.560 -1.103 4.646; H 1.043 -1.481 3.976; H 0.620 0.188 4.324; C -0.273 -0.595 2.561; O 0.608 -0.209 1.728; C -1.621 -0.867 2.280; H -2.219 -1.187 3.121; C -2.297 -0.778 1.052; C -3.755 -1.125 1.004; H -3.908 -1.937 0.290; H -4.147 -1.420 1.974; H -4.316 -0.264 0.634; O -1.793 -0.425 -0.061"}}, {"species": "acac", "spin_in_ωB97M-V": "doublet", "in_PBE0-D3(BJ)": {"bond_lengths_Å": {"C–H": [1.08, 1.09], "C–C": [1.46, 1.5], "C–O": [1.22]}, "atoms_Å": "C 0.000 0.000 0.000; H -0.935 0.480 0.280; H 0.037 -1.022 0.381; H 0.848 0.515 0.453; C 0.118 0.008 -1.492; O -0.749 0.499 -2.202; C 1.276 -0.571 -2.166; H 1.235 -0.497 -3.248; C 2.431 -1.211 -1.556; C 3.485 -1.723 -2.500; H 3.055 -2.457 -3.186; H 4.295 -2.178 -1.937; H 3.875 -0.906 -3.112; O 2.542 -1.328 -0.346"}}, {"species": "Ni(CH3C(O)CHCO)(acac)", "spin_in_ωB97M-V": "broken-symmetry doublet", "spins_relaxed_in_DFT": ["doublet", "quartet"], "in_PBE0-D3(BJ)": {"ligands": [{"ligand": "acac", "count": 1, "distances_Å": {"Ni–O": [1.877, 1.919]}, "summed_bond_order": 0.64, "intrinsic_charge_e": -0.62}, {"ligand": "CH3C(O)CHCO", "count": 1, "distances_Å": {"Ni–C": [2.019], "Ni–O": [1.901]}, "summed_bond_order": 0.8, "intrinsic_charge_e": -0.5}], "centre's_charge_e": {"intrinsic": 1.11, "Bader": 1.1}, "atoms_Å": "Ni 0.000 0.000 0.000; C -3.945 1.267 0.514; H -4.112 1.723 -0.463; H -4.845 0.745 0.833; H -3.731 2.077 1.214; C -2.751 0.365 0.440; O -1.694 0.901 -0.004; C -2.875 -0.969 0.848; H -3.840 -1.289 1.213; C -1.862 -1.925 0.787; C -2.146 -3.333 1.209; H -1.849 -4.017 0.412; H -3.194 -3.490 1.455; H -1.532 -3.569 2.081; O -0.675 -1.708 0.390; C 2.884 2.867 -0.299; H 3.635 2.364 -0.910; H 2.391 3.604 -0.936; H 3.369 3.373 0.533; C 1.874 1.870 0.157; O 1.274 1.198 -0.746; C 1.583 1.678 1.499; H 2.055 2.221 2.308; C 0.592 0.728 1.788; O 0.036 0.288 2.736"}}, {"species": "CH3", "spin_in_ωB97M-V": "doublet", "in_PBE0-D3(BJ)": {"bond_lengths_Å": {"C–H": [1.08]}, "atoms_Å": "C 0.000 0.000 0.000; H 0.208 0.568 0.894; H -0.318 -1.029 0.076; H 0.110 0.460 -0.970"}}, {"species": "Ni(acac)(CH3)", "spin_in_ωB97M-V": "triplet", "spins_relaxed_in_DFT": ["singlet", "triplet"], "other_low_spins'_electronic_energies_over_it_kJ_per_mol": {"broken-symmetry singlet": {"ωB97M-V": 33.8, "PBE0-D3(BJ)": 35.5, "r²SCAN-D4": 28.1, "ωB97M(2)": 9.7}}, "in_PBE0-D3(BJ)": {"ligands": [{"ligand": "CH3", "count": 1, "distances_Å": {"Ni–C": [1.933]}, "summed_bond_order": 0.75, "intrinsic_charge_e": -0.49}, {"ligand": "acac", "count": 1, "distances_Å": {"Ni–O": [1.897, 1.897]}, "summed_bond_order": 0.64, "intrinsic_charge_e": -0.65}], "centre's_charge_e": {"intrinsic": 1.14, "Bader": 1.04}, "atoms_Å": "Ni 0.000 0.000 0.000; C 1.661 0.834 0.530; H 1.584 1.258 1.533; H 1.922 1.639 -0.165; H 2.473 0.100 0.528; C -3.881 1.518 0.086; H -4.035 1.642 -0.988; H -4.801 1.164 0.547; H -3.627 2.501 0.488; C -2.731 0.586 0.312; O -1.633 0.941 -0.217; C -2.928 -0.583 1.053; H -3.917 -0.763 1.447; C -1.958 -1.566 1.270; C -2.326 -2.812 2.014; H -1.685 -2.904 2.893; H -2.127 -3.678 1.381; H -3.369 -2.821 2.323; O -0.754 -1.506 0.873"}}, {"species": "CH3C(O)CHCO", "spin_in_ωB97M-V": "singlet", "in_PBE0-D3(BJ)": {"bond_lengths_Å": {"C–H": [1.08, 1.09], "C–C": [1.32, 1.47, 1.51], "C–O": [1.15, 1.21]}, "atoms_Å": "C 0.000 0.000 0.000; H -0.542 -0.841 -0.424; H 0.526 0.530 -0.798; H 0.750 -0.366 0.705; C -0.971 0.925 0.684; O -2.165 0.742 0.661; C -0.413 2.088 1.390; H -1.083 2.780 1.883; C 0.881 2.327 1.450; O 2.015 2.519 1.491"}}], "relaxed_again_in_plane_waves": {"method": "From the same search, relaxed in rev-vdW-DF2 with the spin held, and with vibrations by finite differences. Its entropy is harmonic, at 1 bar, with softer modes raised to 50 cm⁻¹.", "species": [{"species": "Ni(acac)2", "in_rev-vdW-DF2": {"spin": "singlet", "entropy_at_298_K_J_per_mol_K": 562, "wavenumbers_cm⁻¹_(imaginary_as_negative)": "36 44 64 66 70 73 111 129 146 157 164 198 214 256 258 272 315 347 372 412 452 460 473 536 538 600 652 659 680 686 692 760 760 933 939 942 944 1004 1004 1006 1008 1017 1017 1019 1024 1172 1176 1275 1278 1346 1346 1348 1348 1400 1403 1420 1420 1421 1421 1424 1427 1449 1451 1513 1515 1532 1549 2956 2956 2956 2956 3014 3014 3014 3014 3052 3052 3052 3052 3118 3118"}}]}, "notes_on_the_results": {"doubts": ["The fastest channel, Ni(acac)2 → Ni(acac)(CH3) + CH3C(O)CHCO, needs a change of spin, so its real rate may be lower by many powers of ten.", "ωB97M-V's barrier of Ni(acac)2 → Ni(acac)(CH3) + CH3C(O)CHCO is 31 kJ/mol above CCSD(T)'s 192 (both electronic), so the main value is unsure.", "In ωB97M-V, Ni(acac)2 is a mixture of spins (⟨S²⟩ is 0.19, against 0.00 for a pure singlet), and its energy isn't corrected for that.", "The DFT code warned of Ni(acac)2 in r²SCAN-D4 (unstable start), so that method's value is less sure.", "In ωB97M-V the triplet of Ni(acac)2 is only 4 kJ/mol higher, which is too little to be sure of its spin.", "In ωB97M-V, Ni(CH3C(O)CHCO)(acac) is a mixture of spins (⟨S²⟩ is 1.15, against 0.75 for a pure doublet), and its energy isn't corrected for that.", "The DFT code warned of Ni(acac)(CH3) in CCSD(T) (large singles), so that method's value is less sure."]}, "run_times": ["search over shapes, conformers and spins, with the learned potential OrbMol-v2, 2 runs (25 to 29 atoms): 171 to 174 s each on 16 vCPUs (AMD EPYC, Intel Xeon).", "rev-vdW-DF2 relaxations and vibrations in plane waves, in the DFT code (29 atoms): 2,870 s on 16 vCPUs (AMD EPYC).", "single points in four functionals in plane waves, in the DFT code, 6 runs (25 to 29 atoms): 157 to 491 s each on 16 vCPUs (AMD EPYC).", "PBE0-D3(BJ) relaxations and vibrations, in the DFT code, 2 runs (25 to 29 atoms): 814 to 1,509 s each on 16 vCPUs (AMD EPYC).", "single points in four functionals, with PBE0's charges and bond orders, in the DFT code, 4 runs (25 to 29 atoms): 245 to 640 s each on 16 vCPUs (AMD EPYC).", "survey of the ways to fall apart, with the learned potential OrbMol-v2 (29 atoms): 70 s on 16 vCPUs (AMD EPYC).", "CCSD(T) in a triple-zeta basis, and MP2 in a quadruple-zeta one, in the DFT code, 4 runs (19 to 29 atoms): 86 to 440 s each on one H200.", "search over shapes, conformers and spins, with the learned potential OrbMol-v2, 5 runs (4 to 19 atoms): 16 to 213 s each on 4 vCPUs (AMD EPYC, Intel Xeon).", "PBE0-D3(BJ) relaxations and vibrations, in the DFT code, 2 runs (15 to 19 atoms): 387 to 639 s each on 8 vCPUs (AMD EPYC).", "single points in four functionals, with PBE0's charges and bond orders, in the DFT code, 3 runs (15 to 19 atoms): 257 to 440 s each on 8 vCPUs (AMD EPYC).", "CCSD(T) in a triple-zeta basis, and MP2 in a quadruple-zeta one, in the DFT code, in which at least one calculation stopped for want of memory (15 atoms): 254 s on 16 vCPUs (AMD EPYC).", "CCSD(T) in a triple-zeta basis, and MP2 in a quadruple-zeta one, in the DFT code (15 atoms): 1,128 s on 32 vCPUs (AMD EPYC).", "single points in four functionals in plane waves, in the DFT code, 5 runs (4 to 19 atoms): 67 to 145 s each on 8 vCPUs (AMD EPYC).", "PBE0-D3(BJ) relaxations and vibrations, in the DFT code, 3 runs (4 to 14 atoms): 8 to 58 s each on 4 vCPUs (AMD EPYC).", "single points in four functionals, with PBE0's charges and bond orders, in the DFT code, 3 runs (4 to 14 atoms): 8 to 64 s each on 4 vCPUs (AMD EPYC).", "CCSD(T) in a triple-zeta basis, and MP2 in a quadruple-zeta one, in the DFT code (14 atoms): 371 s on 16 vCPUs (AMD EPYC).", "CCSD(T) in a triple-zeta basis, and MP2 in a quadruple-zeta one, in the DFT code (4 atoms): 4 s on 4 vCPUs (AMD EPYC).", "search for a saddle point, with the learned potential OrbMol-v2 (29 atoms): 513 s on 16 vCPUs (AMD EPYC).", "CCSD(T) in a triple-zeta basis, and MP2 in a quadruple-zeta one, in the DFT code (10 atoms): 28 s on 8 vCPUs (AMD EPYC).", "PBE0-D3(BJ) saddle search and vibrations, in the DFT code (29 atoms): 474 s on 16 vCPUs (AMD EPYC)."]}